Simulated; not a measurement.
{"formula": "TiH2Cl3", "space_group": "P6_3/mmc", "property": "relaxed structure and formation energy", "method": {"name": "r²SCAN+U+rVV10 (U = 1.4 eV on Ti)", "program": "dft", "known_error": "On molecular and organic crystals with hydrogen in our tests, none with a Hubbard U, it put 14 formation energies 0.1 eV per atom below their measured enthalpies, and made volumes 5% too small, on average. Its competing phases and elements may have used any of our builds. Put on one zero, their energies agreed within 0.13 meV per atom in nine of ten, but about one magnetic run in fifty ended in another state."}, "notes": ["A learned potential took the relaxation's first steps, and DFT finished it. No distortion of lower symmetry was looked for, except any that an order of spins or orbitals brings, so the crystal may be unstable against one.", "The hull is built from a list of measured and predicted phases of these elements, in the same method. Most of those were relaxed by a learned potential and then loosely by DFT, which in a few left the potential's cell as it was.", "The energies of the metals with a U, and of O₂, F₂ and Cl₂, each have a shift that is fitted to measured formation enthalpies.", "The formation energy leaves out zero-point energy, which matters with so much hydrogen.", "The formation energy is relative to Ti's fitted energy, H₂ molecules and Cl₂'s fitted energy.", "Our list of phases has no other structure of this formula, so none was compared.", "Its gap is called direct or indirect in the zone of the magnetic cell, which is twice as large as the crystal's primitive cell and folds its bands.", "In our tests on five chlorides and bromides, the gap in r²SCAN with a U was up to 1.5 eV too narrow.", "r²SCAN+U+rVV10 can choose the wrong magnetic order, or give one to a crystal that really has none.", "A U can give moments to a compound with one d electron that really has none, as it does the metal SrVO₃, and VO₂, whose ions really pair."], "caution": "Some of these results are doubtful; see the notes after them.", "structure": {"cell": {"a": 6.969, "c": 5.879}, "sites": [["Ti", "2a", 0, 0, 0], ["H", "4f", "1/3", "2/3", 0.1867], ["Cl", "6h", 0.8403, 0.6806, 0.25]], "relaxed_in": "r²SCAN+U+rVV10 (U = 1.4 eV on Ti)", "before_relaxation": {"source": "a calculated one from the Alexandria database", "space_group": "P6_3/mmc", "cell": {"a": 7.417, "c": 5.676}, "sites": [["Ti", "2a", 0, 0, 0], ["H", "4f", "1/3", "2/3", 0.1839], ["Cl", "6h", 0.8481, 0.6962, 0.25]]}}, "values": {"formation_energy_eV_per_atom": -1.237, "energy_above_hull_meV_per_atom": 28, "band_gap_eV": 1.62, "gap_is_direct": true, "least_direct_gap_eV": 1.62, "density_g_per_cm3": 2.1, "volume_Å3_per_atom": 20.61, "magnetic_order": "antiferromagnetic", "kind_of_order_is_decided_in_this_method": true, "net_moment_μB_per_formula_unit": 0.0, "dimensions_of_bonding": 1, "is_polar": false, "nearest_neighbours_Å": {"H–H": 0.74, "Ti–Cl": 2.42}, "neighbours": {"Ti": "6 Cl at 2.42 Å and 2 Ti at 2.94 Å [TiCl₆ octahedron]", "H": "1 H at 0.74 Å", "Cl": "2 Ti at 2.42 Å (75° apart)"}, "lowest_mixture_of_other_formulas": [{"formula": "TiCl3", "space_group": "P-1", "share_of_atoms": 0.667, "formation_energy_eV_per_atom": -1.898, "structure_is_from": "the Materials Project"}, {"formula": "H2", "share_of_atoms": 0.333}], "energy_above_that_mixture_meV_per_atom": 28}, "notes_on_the_results": {"notes": ["Through its 6 Cl, Ti shares faces with 2 Ti.", "The strongest bonds, judged by their lengths, form chains and separate H₂ groups, and the shortest contact between those is H–Cl at 3.31 Å. Between atoms other than H it is Cl–Cl at 3.63 Å.", "Occupations of the d shells' natural orbitals, out of 1 for each spin, with U = 1.4 eV on Ti: Ti, majority 0.94, 0.26 × 2, 0.10 × 2 and minority 0.24 × 2, 0.13, 0.09 × 2.", "The electrons with a U may settle in several states, and this is the lowest that a search found in this cell."]}, "run_times": {"relaxation_and_ground_state": ["The learned potential PET-MAD, first guess at the structure, which DFT may not use (12 atoms): 11 s on 4 vCPUs (Intel Xeon).", "r²SCAN+U+rVV10 single point, 4 runs (12 atoms, spin-polarised): from 19 s (5×5×5 k-mesh, light settings) to 53 s (4×4×4 k-mesh) on 4 vCPUs (Intel Xeon), summing to 2.2 min.", "r²SCAN+U+rVV10 single point, 2 runs (24 atoms, 90 k-points, spin-polarised, light settings): 12 to 14 s each on 16 vCPUs (AMD EPYC).", "r²SCAN+U+rVV10 search for the lowest filling of the orbitals, 2 runs (spin-polarised, light settings): 24 s (24 atoms, 8 k-points) and 1.8 min (12 atoms, 12 k-points) on 4 vCPUs (Intel Xeon).", "r²SCAN+U+rVV10 relaxation, 2 runs (12 atoms, spin-polarised): 45 s (5×5×5 k-mesh, 8 steps) and 69 s (189 k-points, 9 steps) on 16 vCPUs (AMD EPYC).", "r²SCAN+U+rVV10 single point, 11 runs (light settings): from 8 s (12 atoms, 5×5×5 k-mesh) to 19 s (12 atoms, 6×6×6 k-mesh, spin-polarised) on 4 vCPUs (Intel Xeon), summing to 2.7 min.", "r²SCAN+U+rVV10 single point, 6 runs (24 atoms, spin-polarised, light settings): from 7 s (90 k-points) to 25 s (108 k-points) on 16 vCPUs, summing to 96 s.", "r²SCAN+U+rVV10 relaxation, 6 runs (spin-polarised): from 8 s (12 atoms, 441 k-points, 5 steps) to 19 s (12 atoms, 162 k-points, 2 steps) on 16 vCPUs, summing to 76 s.", "r²SCAN+U+rVV10 single point with band energies, 2 runs (24 atoms, 80 k-points, spin-polarised): 17 s (bands at 28 k-points) and 22 s (bands at 60 k-points) on 16 vCPUs (AMD EPYC).", "Together these used 2.0 vCPU-hours."]}}